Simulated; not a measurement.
{"material": "amorphous C₆₆Si₃₄ at 2.555 g/cm³", "family": "covalent amorphous films", "design": {"base": "C", "second": "Si", "second_percent": 34, "third": null, "third_percent": 0, "fourth": null, "fourth_percent": 0, "packing": 93}, "nominal_atomic_percent": {"C": 66.0, "Si": 34.0}, "method": "One cell of this glass, which learned potentials quenched from the melt and DFT then relaxed. One cell's values scatter about the glass's. Springs hindered gas molecules from forming while it was hot, and where there is Si they also hinder any O from bonding to C or H. The density is an input. So fast a quench leaves far more dangling bonds than a real film has, and the composition may really crystallise or unmix. VASP then calculated the cells in r²SCAN+rVV10 at one k-point, without spin. A cell counts as relaxed if no force is over 0.15 eV/Å. A learned potential proposes how the ions follow a strain or a field, and directions in which it slides are pinned. That can leave one cell's modulus a fifth too high. The moduli are Voigt's averages, an upper bound. Neighbours are counted within 0.4 Å of the sum of their covalent radii but not across four-membered rings, and their means are over the atoms other than hydrogen. The mean bond length averages each kind of bond's median, and leaves out bonds to hydrogen. The formation energy is from the elements' crystals and molecules, whose runs had their own cutoff and k-meshes, with no correction. The electrons' responses are plain r²SCAN's. The spectrum is of independent electrons on a finer mesh, with the empty bands raised by HSE06's shift. The index is at 633 nm, from ε∞ in a finite field, with that spectrum's dispersion. A defect's absorption can pull a cell's index below √ε∞.", "check_against_measurements": {"summary": "Against measurements on deposited films, at their measured densities, this method's mean error, and its root-mean-square error in a change, were: Young's modulus 15% high and 31% (9 cases, and 4 with no value); index 31% high and 76% (10 cases, and 7 with no value); dielectric constant κ 4% low and 23% (13 cases, and 1 with no value). Over amorphous materials of all sorts, they were 1% high and 2% for 50 bond lengths, and 1% high and 13% for 53 coordination numbers. The index did no better than predicting no change. No formation energy or thermal conductivity was compared.", "properties": {"Young's modulus": {"bar": "missed, with an error in a change of 31%, against a bar of 22% and 143% for predicting no change", "least_change_taken_as_resolved": "37%"}, "dielectric constant κ": {"bar": "missed, with an error in a change of 23%, against a bar of 15% and 40% for predicting no change", "least_change_taken_as_resolved": "27%"}, "mean bond length": {"bar": "missed, with an error in a change of 2.7% among films, against a bar of 2% and 22% for predicting no change", "least_change_taken_as_resolved": "4%"}, "mean coordination number": {"bar": "missed, with an error in a change of 13% (15% among films), against a bar of 10% and 69% for predicting no change", "least_change_taken_as_resolved": "17%"}}, "failed": {"refractive index": "an error in a change of 76%, against a bar of 3.5% and 18% for predicting no change"}}, "atoms_in_the_cell": {"C": 66, "Si": 34}, "density_g_per_cm3": 2.555, "youngs_modulus_gpa": 227.541, "mean_coordination": 3.58, "mean_bond_length_angstrom": 1.803, "formation_energy_ev_per_atom": 0.434, "pressure_gpa": -4.872, "bulk_modulus_gpa": 130.954, "shear_modulus_gpa": 93.994, "hse06_gap_between_levels_at_gamma_ev": 0.641, "failures": ["It gave no response to a field. Its ε∞ was very uneven or far too large, as a level in the gap can make it, and is left out."], "structure_from_the_learned_potential": {"cubic_cell_side_angstrom": 10.434, "positions_angstrom": {"C": [[9.98, 7.437, 0.444], [4.777, 4.576, 3.261], [3.797, 2.243, 4.603], [2.655, 7.273, 5.258], [5.601, 3.958, 4.213], [10.09, 3.87, 8.493], [6.885, 4.476, 4.439], [1.301, 1.621, 7.714], [0.468, 10.188, 1.994], [7.434, 2.713, 6.179], [3.544, 0.936, 4.878], [2.902, 3.042, 3.798], [1.147, 0.23, 5.496], [3.989, 7.498, 9.451], [4.915, 3.06, 5.155], [8.903, 2.327, 1.743], [3.427, 4.133, 3.083], [3.549, 6.372, 5.987], [6.68, 4.151, 0.298], [7.996, 4.831, 0.474], [6.44, 6.388, 2.945], [6.012, 9.934, 8.715], [1.209, 4.555, 2.247], [4.389, 6.332, 1.595], [5.566, 4.707, 7.035], [1.539, 9.55, 9.749], [1.18, 1.549, 6.188], [3.028, 5.988, 1.51], [5.957, 1.071, 1.564], [2.562, 4.896, 2.283], [5.211, 5.75, 2.611], [8.709, 0.048, 0.132], [5.838, 0.794, 8.697], [6.874, 7.755, 0.21], [3.381, 9.51, 7.324], [0.646, 3.715, 3.245], [0.518, 9.331, 6.032], [2.407, 0.015, 4.615], [0.59, 6.481, 0.915], [5.878, 2.14, 8.921], [5.555, 4.747, 10.203], [9.782, 5.39, 4.499], [8.702, 3.02, 4.015], [8.062, 9.114, 2.674], [1.203, 2.728, 5.478], [1.489, 2.962, 4.034], [7.9, 8.914, 5.697], [2.893, 4.478, 8.613], [7.877, 1.332, 6.309], [8.458, 1.999, 3.026], [7.303, 5.723, 3.848], [8.52, 6.355, 4.467], [0.195, 8.521, 4.626], [7.742, 3.412, 5.046], [0.269, 5.247, 1.45], [4.686, 0.585, 1.371], [1.334, 4.066, 6.169], [8.588, 1.551, 0.512], [8.849, 0.907, 7.138], [4.678, 3.879, 6.289], [0.3, 5.266, 5.774], [9.728, 1.128, 10.03], [9.637, 4.116, 3.608], [1.199, 7.037, 8.151], [8.983, 8.589, 8.477], [2.044, 6.741, 0.67]], "Si": [[6.783, 2.25, 0.291], [0.217, 8.253, 9.284], [0.911, 6.743, 4.709], [4.754, 8.515, 8.114], [2.494, 0.279, 8.563], [5.291, 6.65, 10.425], [1.382, 3.513, 8.06], [8.305, 6.621, 0.092], [6.742, 3.506, 7.729], [4.253, 3.498, 9.566], [7.417, 7.11, 5.991], [3.455, 8.779, 4.306], [8.407, 6.817, 8.047], [4.535, 10.145, 5.838], [3.332, 1.45, 0.141], [9.457, 9.279, 1.435], [9.23, 4.19, 1.682], [1.006, 0.56, 0.481], [9.221, 9.527, 6.893], [9.933, 1.851, 8.319], [0.899, 9.998, 3.65], [5.256, 6.548, 6.656], [10.325, 5.704, 7.505], [6.568, 8.105, 2.076], [8.497, 4.462, 9.047], [2.562, 6.278, 9.192], [3.075, 4.721, 6.617], [2.849, 8.449, 0.276], [1.944, 8.29, 6.816], [7.236, 0.493, 3.019], [6.859, 0.01, 5.369], [8.806, 8.28, 4.196], [4.315, 9.225, 2.039], [7.582, 9.287, 9.573]]}}, "structure_relaxed_by_dft": {"cubic_cell_side_angstrom": 10.434, "positions_angstrom": {"C": [[9.958, 7.456, 0.425], [4.79, 4.582, 3.242], [3.788, 2.268, 4.575], [2.63, 7.235, 5.263], [5.616, 3.966, 4.207], [10.073, 3.841, 8.539], [6.907, 4.472, 4.453], [1.318, 1.622, 7.753], [0.522, 10.09, 1.93], [7.456, 2.718, 6.201], [3.508, 0.972, 4.845], [2.899, 3.058, 3.765], [1.268, 0.224, 5.622], [3.961, 7.505, 9.448], [4.883, 3.101, 5.142], [8.917, 2.342, 1.757], [3.439, 4.142, 3.048], [3.541, 6.355, 6.027], [6.647, 4.164, 0.337], [7.971, 4.853, 0.479], [6.44, 6.412, 2.974], [6.023, 9.865, 8.689], [1.207, 4.57, 2.241], [4.37, 6.422, 1.647], [5.534, 4.677, 7.073], [1.547, 9.554, 9.695], [1.23, 1.558, 6.233], [3.014, 6.04, 1.515], [5.994, 1.079, 1.57], [2.567, 4.909, 2.251], [5.203, 5.783, 2.634], [8.714, 0.056, 0.142], [5.914, 0.747, 8.677], [6.855, 7.799, 0.236], [3.388, 9.49, 7.277], [0.656, 3.749, 3.26], [0.502, 9.38, 5.996], [2.269, 0.144, 4.609], [0.569, 6.504, 0.923], [6.024, 2.065, 8.924], [5.53, 4.777, 10.245], [9.789, 5.406, 4.509], [8.74, 3.021, 4.044], [8.09, 9.136, 2.683], [1.242, 2.733, 5.492], [1.505, 2.987, 4.044], [7.873, 8.916, 5.685], [2.836, 4.504, 8.651], [7.845, 1.327, 6.318], [8.481, 2.011, 3.063], [7.31, 5.726, 3.864], [8.516, 6.375, 4.506], [0.212, 8.53, 4.641], [7.778, 3.43, 5.078], [0.251, 5.267, 1.452], [4.72, 0.599, 1.354], [1.309, 4.062, 6.195], [8.62, 1.574, 0.526], [8.853, 0.905, 7.117], [4.624, 3.821, 6.32], [0.269, 5.263, 5.817], [9.732, 1.111, 10.03], [9.656, 4.138, 3.616], [1.152, 7.038, 8.139], [8.988, 8.616, 8.45], [2.018, 6.788, 0.691]], "Si": [[6.801, 2.258, 0.284], [0.205, 8.266, 9.263], [0.894, 6.687, 4.678], [4.766, 8.487, 8.103], [2.526, 0.26, 8.532], [5.267, 6.686, 0.02], [1.36, 3.511, 8.095], [8.268, 6.634, 0.034], [6.727, 3.481, 7.736], [4.185, 3.619, 9.614], [7.397, 7.107, 6.001], [3.408, 8.687, 4.208], [8.364, 6.829, 8.092], [4.446, 10.115, 5.769], [3.405, 1.446, 0.078], [9.45, 9.232, 1.402], [9.195, 4.224, 1.708], [1.033, 0.545, 0.436], [9.198, 9.54, 6.868], [9.924, 1.839, 8.312], [1.171, 9.602, 3.429], [5.259, 6.515, 6.663], [10.259, 5.685, 7.526], [6.593, 8.122, 2.104], [8.464, 4.366, 9.119], [2.532, 6.307, 9.18], [3.055, 4.711, 6.656], [2.826, 8.463, 0.239], [1.954, 8.24, 6.783], [7.272, 0.501, 3.034], [6.812, 10.429, 5.365], [8.809, 8.301, 4.202], [4.347, 9.219, 1.986], [7.581, 9.303, 9.56]]}}, "run_times": ["melt and quenches on learned NEPs in LAMMPS, and an anneal on PET-MAD-S 1.6, 6 runs (100 atoms): 4,202 to 4,921 s each on 4 vCPUs (AMD EPYC).", "r²SCAN+rVV10 relaxation in VASP, 3 runs (100 atoms): 402 to 658 s each on 16 vCPUs (AMD EPYC).", "r²SCAN response to a field in VASP, with no result: 75 s on 16 vCPUs (AMD EPYC).", "r²SCAN+rVV10 elastic constants in VASP, 3 runs (100 atoms): 1,054 to 1,380 s each on 16 vCPUs (AMD EPYC).", "HSE06 levels in VASP, 2 runs (100 atoms): 70 to 158 s each on 16 vCPUs (AMD EPYC).", "r²SCAN optical spectrum in VASP, 2 runs (100 atoms): 528 to 594 s each on 16 vCPUs (AMD EPYC).", "r²SCAN response to a field in VASP (100 atoms): 1,100 s on 16 vCPUs (Intel Xeon).", "r²SCAN+rVV10 force constants in VASP (100 atoms): 430 s on 16 vCPUs (AMD EPYC)."]}